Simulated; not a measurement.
{"formula": "Ba3Hf2O7", "space_group": "I4/mmm", "property": "point defect", "of": {"defect": "Nb on Hf's site"}, "method": {"name": "HSE06 supercell at one k-point, with the atoms held where r²SCAN left them after a search in PBEsol, and corrected for its size", "program": "VASP 6.6.1, with our DFT code for the band gap and the permittivities, and pydefect 0.10.1 for the correction"}, "notes": ["Charges from +1 to −3 were calculated, in a supercell of 108 atoms whose images lie 12.5 Å apart. There, at one mean-value k-point, away from Γ, VASP relaxed 20 defect structures with PBEsol, and then, with r²SCAN, the best at each charge that the defect held. A relaxation stops, often at its first step in the second functional, once it is predicted to gain under 4 meV more in the first or 8 meV in the second, and that gain is counted. One that runs out of steps may have up to 50 meV left. The size correction (after Kumagai and Oba) uses a static permittivity of 22 to 34 by axis.", "Each charge's spin was chosen at a k-point that splits degenerate levels, and in PBEsol unless another came close there, so a higher one may be the true one. Only the nearest neighbours are listed, so longer bonds may be left out.", "The remaining notes are on the crystal's structure and ground state.", "The gap in r²SCAN is typically 20 to 30% too narrow, by our tests."], "caution": "Some of these results are doubtful; see the notes after them.", "values": {"host_band_gap_eV": 5.19, "stable_charges": [1, 0, -1, -2], "transition_levels": [{"charges": "+1/0", "above_valence_band_eV": 3.71, "below_conduction_band_eV": 1.48}, {"charges": "0/-1", "above_valence_band_eV": 4.5, "below_conduction_band_eV": 0.69}, {"charges": "-1/-2", "above_valence_band_eV": 4.92, "below_conduction_band_eV": 0.26}]}, "structure": {"cell": {"a": 4.174, "c": 21.815}, "sites": [["Ba", "2a", 0, 0, 0], ["Ba", "4e", 0, 0, 0.1861], ["Hf", "4e", 0, 0, 0.4032], ["O", "2b", 0, 0, 0.5], ["O", "4e", 0, 0, 0.3078], ["O", "8g", 0, 0.5, 0.0958]], "relaxed_in": "r²SCAN", "starting_structure": "a calculated one from the Materials Project"}, "ground_state": {"method": "r²SCAN", "program": "our DFT code", "energy_above_hull_meV_per_atom": 0, "magnetic_order": "none"}, "notes_on_the_results": {"notes": ["VASP then ran HSE06 on five of the defect's structures and on the perfect cell, with the atoms held. Those are the states that were stable in r²SCAN or might become so, with any other spin that lay lowest in PBEsol but that neither of the two could hold, and the hybrid hasn't tested any other charge. The valence-band top is the perfect cell's highest level, moved by r²SCAN's step from its k-point to the true top, and the gap of 5.2 eV is HSE06's by our DFT code. These values leave out spin–orbit coupling, which narrows the ground state's gap by 0.04 eV.", "As the Fermi level rises through the gap, the defect's charge goes from +1 to 0, then −1, then −2. (+1/0) lies 3.71 eV above the valence-band top and 1.48 eV below the conduction-band bottom. (0/−1) lies 4.50 eV above the valence-band top and 0.69 eV below the conduction-band bottom. (−1/−2) lies 4.92 eV above the valence-band top and 0.26 eV below the conduction-band bottom.", "Counting from the valence-band top, the study from r²SCAN's energies, in the same gap, has (+1/0) at 3.87 eV; (0/−1) at 4.49 eV; (−1/−2) at 4.83 eV.", "At a charge of +1, it has 6 O at 2.00 to 2.04 Å, where Hf had 6 O at 2.08 to 2.11 Å. At a charge of 0, with one unpaired electron and 85% of the atoms' spin on one Nb, it has 6 O at 2.01 to 2.12 Å, where Hf had 6 O at 2.08 to 2.11 Å. At a charge of −1, with two unpaired electrons and 88% of the atoms' spin on one Nb, it has 6 O at 2.12 to 2.15 Å, where Hf had 6 O at 2.08 to 2.11 Å. At a charge of −2, with three unpaired electrons and 80% of the atoms' spin on one Nb, it has 6 O at 2.17 to 2.23 Å, where Hf had 6 O at 2.08 to 2.11 Å.", "In HSE06 some of the charge is in a band at a charge of −3, so that state is left out.", "Where Nb has a partly filled d or f shell, its levels are less sure, since its structures and spins come from semilocal functionals, and a hybrid too can misplace such a shell. That near the conduction-band bottom, and at so high a charge, (−1/−2) may not lie in the gap at all, given the error of the correction for the cell's size.", "HSE06 often makes so wide a gap too narrow, by a few tenths of an eV or, in the widest, by over 2 eV, so levels may lie further from one edge or both than is given, and one just inside the true gap may be missed."], "on_the_method": {"known_error": "Twenty donors' levels were 0.13 eV from measured ones on average, but the eight deeper than 0.1 eV were 0.3 off and the worst 1.2."}}, "run_times": {"this_property": ["Our DFT code, r²SCAN single point (12 atoms, 64 k-points): 14 s on 4 vCPUs (AMD EPYC 7R43).", "Our DFT code, HSE06 single point with band energies (12 atoms, 25 k-points, bands at 5 k-points): 24 s on 16 vCPUs (AMD EPYC).", "Our DFT code, r²SCAN single point with band energies (12 atoms, 147 k-points, bands at 4 k-points): 14 s on 4 vCPUs (Intel Xeon Platinum 8488C).", "Our DFT code, r²SCAN DFPT Γ-point phonons, permittivity and Born charges with their ground state (12 atoms, 64 k-points, further k-points of its own for the field's response): 27 s on 16 vCPUs (Intel Xeon).", "pydefect, finite-size charge corrections, 27 runs: 2 to 3 s each on 4 vCPUs, summing to 62 s.", "Its runs, timed or not, include those on the perfect crystal, and the semilocal search for the defect's structures."]}}